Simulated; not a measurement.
{"formula": "La3Sc2Ga3O12", "space_group": "Ia-3d", "property": "effective masses", "method": {"name": "r²SCAN without spin–orbit coupling or phonons, as the bare bands' conductivity masses, averaged over each edge's carriers at 300 K", "program": "The DFT code and BoltzTraP2 26.3.1", "known_error": "We have no test on bands as narrow as its holes', whose masses depend strongly on the functional, and whose real carriers often hop as small polarons, while in our tests the electrons' masses of 12 semiconductors were 8% off HSE06's."}, "notes": ["The distance to the next band is the least at one k-point, among the states within 0.1 eV of the edge.", "The remaining notes are on the crystal's structure and ground state.", "The gap in r²SCAN is typically 20 to 30% too narrow, by our tests."], "structure": {"cell": {"a": 12.861}, "sites": [["La", "24c", 0.125, 0, 0.25], ["Sc", "16a", 0, 0, 0], ["Ga", "24d", 0.375, 0, 0.25], ["O", "96h", 0.0319, 0.0531, 0.6524]], "relaxed_in": "r²SCAN", "starting_structure": "a calculated one from the Materials Project"}, "values": {"electron_mass_mₑ": 0.5, "electron_density_of_states_mass_mₑ": 0.49, "effective_density_of_conduction_states_at_300_K_per_cm3": 8.6e+18, "conduction_bottom_at": "Γ", "distance_to_the_next_conduction_band_eV": 0.83, "hole_mass_mₑ": 8.0, "hole_density_of_states_mass_mₑ": 11, "effective_density_of_valence_states_at_300_K_per_cm3": 9.2e+20, "valence_top_at": "Γ", "distance_to_the_next_valence_band_eV": 0.0}, "ground_state": {"method": "r²SCAN", "program": "dft", "energy_above_hull_meV_per_atom": 0, "magnetic_order": "none"}, "run_times": {"this_property": ["r²SCAN single point with band energies, 7 runs (80 atoms, 2×2×2 k-mesh): from 15 s (bands at 8 k-points) to 5.5 min (bands at 320 k-points) on 16 vCPUs, summing to 14 min.", "BoltzTraP2, band interpolation and Boltzmann transport (80 atoms, 25 bands, 101 irreducible k-points): 7 s on 4 vCPUs (AMD EPYC).", "Together these used 3.8 vCPU-hours."]}}